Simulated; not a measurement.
{"formula": "CaSc2O4", "space_group": "Cmcm", "property": "point defect", "of": {"defect": "Ca on Sc's site"}, "method": {"name": "r²SCAN supercell at one k-point, searched from several starting structures in PBEsol, corrected for its size, and set against HSE06's band edges", "program": "VASP 6.6.1, with our DFT code for the band edges and the permittivity, and pydefect 0.10.1 for the correction", "known_error": "This sort of defect wasn't checked systematically, but donors' levels deeper than 0.1 eV were 0.4 eV from measured ones on average, and anion vacancies' 0.6 eV, and localised holes were up to 0.8 eV too deep; formation energies were 0.5 eV off for Schottky and Frenkel pairs, nearly all in halides, and a like calculation of neutral oxygen vacancies was 0.8 eV off."}, "notes": ["Charges from +1 to −1 were calculated, in a supercell of 98 atoms whose images lie 10.3 Å apart. There, at one mean-value k-point, away from Γ, VASP relaxed ten defect structures with PBEsol, and then, with r²SCAN, the best at each charge that the defect held. A relaxation stops, often at its first step in the second functional, once it is predicted to gain under 4 meV more in the first or 8 meV in the second, and that gain is counted. One that runs out of steps may have up to 50 meV left. The size correction (after Kumagai and Oba) uses a static permittivity of 18 to 23 by axis.", "The remaining notes are on the crystal's structure and ground state.", "The gap in r²SCAN is typically 20 to 30% too narrow, by our tests."], "caution": "Some of these results are doubtful; see the notes after them.", "structure": {"cell": {"a": 3.111, "b": 10.277, "c": 10.363}, "sites": [["Ca", "4c", 0, 0.1121, 0.25], ["Sc", "8f", 0, 0.3663, 0.0724], ["O", "4a", 0, 0, 0], ["O", "4c", 0, 0.4505, 0.25], ["O", "8f", 0, 0.2657, 0.61]], "relaxed_in": "r²SCAN", "starting_structure": "a calculated one from the Alexandria database"}, "values": {"host_band_gap_eV": 4.49, "stable_charges": [0, -1], "further_charges_may_be_stable": true, "transition_levels": [{"charges": "0/-1", "above_valence_band_eV": 0.86, "below_conduction_band_eV": 3.63, "kind": "hole localised at the defect"}], "formation_energy_with_fermi_level_at_valence_band_top_eV": {"+1": 2.58, "0": 1.8, "-1": 2.65}, "formation_energy_with_fermi_level_in_mid_gap_eV": 0.41, "growth_for_these_energies": {"favours_the_defect": "most", "chemical_potentials_from_elements_at_0_K_eV": {"Ca": -5.34, "Sc": -8.0}, "in_equilibrium_with": ["O₂ gas at 1000 K and 1 bar", "solid CaO from the Materials Project"]}, "opposite_growth": {"chemical_potentials_from_elements_at_0_K_eV": {"Ca": -0.01, "Sc": 0.0}, "in_equilibrium_with": ["elemental Sc", "solid Sc₂O₃ from the Materials Project"], "adds_to_formation_energy_eV": 2.67}, "unpaired_electrons": {"0": 1, "-1": 0}, "capture_of_a_carrier": {"charge_before": 0, "captures": "electron", "zero_phonon_line_eV": 3.63, "relaxation_energy_eV": 0.98, "mean_phonon_energy_meV": 60, "huang_rhys_factor": 16.4, "classical_barrier_to_nonradiative_capture_eV": 1.78, "emission_peak_if_radiative_eV": 2.65, "emission_width_at_300_K_eV": 0.63}}, "ground_state": {"method": "r²SCAN", "program": "our DFT code", "energy_above_hull_meV_per_atom": 16, "magnetic_order": "none"}, "notes_on_the_results": {"notes": ["Aligned by the mean electrostatic potential, HSE06's valence-band top lies 0.70 eV below r²SCAN's, and its conduction-band bottom 0.46 eV above r²SCAN's, whose gap is 3.32 eV with the supercell's settings. Unless it is said below, a deep level stays put while those edges move, so its depth changes by that edge's shift.", "At the level (0/−1) the hole is localised on a single O (one with 3 Ca and 2 Sc neighbours). Its energy is taken from the orbital that it empties, in the distorted cell with that orbital filled, since r²SCAN would spread it out, and moves with the valence-band top from r²SCAN to HSE06. It isn't known whether the defect can turn positive, since no starting structure put a second hole into the first one's distortion.", "At a charge of −1, it has 6 O at 2.19 to 2.32 Å, where Sc had 6 O at 2.03 to 2.21 Å. At a charge of 0 the defect has the localised hole. 65% of its orbital is on one O, with 11% on another O nearby. The first O's 2 bonds to Sc, of 2.07 Å, lengthen by 0.15 Å, and its 3 bonds to Ca, of 2.31 to 2.47 Å, lengthen by between 0.00 and 0.12 Å.", "At a charge of +1 it or the atoms near it can rearrange, but the best such structure that was found misses being stable by 0.78 eV where it comes nearest: it has 6 O at 2.17 to 2.31 Å, where Sc had 6 O at 2.03 to 2.21 Å, and lies 0.3 Å off the site, and one O atom has moved 1.0 Å off its site, and two O have formed a bond of 1.52 Å.", "At a charge of 0 the defect can capture an electron from the conduction-band bottom, which frees 3.63 eV. The atoms then move, by 1.6 amu^½ Å in mass-weighted distance, and give 0.98 eV to phonons, so the emission peaks at 2.65 eV. Of that relaxation, 0.32 eV is the correction for the cell's size, mostly for the ions' polarisation beyond it. The motion and its forces are only those within the cell. By the forces that set off that motion, the phonons' mean energy is 60 meV, and so the Huang–Rhys factor is 16. That makes the band 0.57 eV wide at half its height in the cold, and 0.63 eV at 300 K. The two states' parabolas cross 1.8 eV up, which is the classical barrier to capture without light. Any error in HSE06's gap passes into these energies. Stiff modes rule the phonons' mean energy, so the Huang–Rhys factor is a lower bound. In our tests in GaN, this method's emission peaks were 0.15 to 0.9 eV too low.", "By this method a hole also traps itself in the perfect crystal, by 0.48 eV, so no more than the rest of its depth binds it to the defect.", "O₂ is taken as no richer than at 1000 K and 1 bar, and all else is at 0 K. With the Fermi level less than 1.83 eV below the conduction-band bottom its energy is below zero, so it would form until it had pushed the Fermi level back.", "Only the nearest neighbours are listed, so longer bonds may be left out. HSE06 often makes so wide a gap too narrow, by a few tenths of an eV or, in the widest, by over 2 eV, so levels may lie further from one edge or both than is given, and one just inside the true gap may be missed. The edges' error also passes into the formation energies of charged states, and of those with a shallow or localised carrier.", "The remaining notes are on the crystal's structure and ground state.", "The crystal lies 16 meV per atom above another structure of this formula, a measured one (COD 1528585) in space group Pnma."]}, "run_times": {"this_property": ["Our DFT code, r²SCAN single point (14 atoms, 80 k-points): 13 s on 4 vCPUs (AMD EPYC).", "Our DFT code, HSE06 single point (14 atoms, 48 k-points): 42 s on 16 vCPUs (AMD EPYC).", "Our DFT code, r²SCAN single point with band energies (14 atoms, 108 k-points, bands at 4 k-points): 12 s on 4 vCPUs (AMD EPYC).", "Our DFT code, r²SCAN DFPT Γ-point phonons, permittivity and Born charges with their ground state (14 atoms, 80 k-points, further k-points of its own for the field's response): 26 s on 16 vCPUs (AMD EPYC).", "pydefect, finite-size charge corrections, 16 runs: 2 to 4 s each on 4 vCPUs (AMD EPYC), summing to 39 s.", "Its runs, timed or not, include those on the perfect crystal, and any on an element, but not those behind its hull of competing phases."]}}